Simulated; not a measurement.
{"series": "The resistivity of F between the sites in conductors for wiring (those whose own defects typically add over 60 µΩ·cm per at.%)", "what_changes": "the conductor, and the site in a compound", "about": "These values are gathered from the members' own records, and the series may have further members that aren't given here. A pair of members is compared in the methods that have both. The methods disagree on it if two put it in opposite orders, each by more than any stated margin, and it's otherwise too close to tell if one is within that margin. Signs are counted likewise. A percentage is null where the mean size is within the margin. Agreement between methods doesn't show that they're right.", "quantities": [{"quantity": "the added resistivity in the dilute limit, in µΩ·cm per at.%, as a mean over directions", "methods_and_checks": ["The cold residual resistivity of a lone relaxed defect, by plane-wave PAW DFT, with no spin–orbit coupling. This method passed its lab check on elemental metals. The main method differed from the measured residual resistivities of 67 solutes and vacancies, in 12 elemental metals, by 30% on average, where our limit for passing is 35%. The 6 vacancies were off by a factor of 1.6 on average (5 too high), and the 12 solutes in cobalt by a factor of 1.6 on average (11 too low). The worst was a magnetic solute, too low by a factor of 4.9 in r²SCAN, but within a quarter in three other functionals. The main method differed from 6 less certain values, among them Ru's only two, by a factor of 2.3 on average. We found no measurement for Rh, Ir or a compound."], "members": [{"member": "CoSi: F between the sites", "r²SCAN": 1450.0, "PBEsol": 1610.0, "RPBE": 896.0}, {"member": "MoSi2: F between the sites", "note": "Defects add very much in this crystal, as they do in semimetals. The value is only the slope at vanishing concentration, with the pure, cold crystal's Fermi level. A whole at.% would shift and blur the bands, and may add far less, as it may at room temperature. The small cell's value is 23% higher, so the large one's may not have converged. In r²SCAN, PBEsol, RPBE and LAK the program warns that the defect's disturbance fills the supercell.", "r²SCAN": 29.3, "PBEsol": 25.9, "RPBE": 27.5, "LAK": 34.5}, {"member": "Al3Nb: F between the sites", "note": "Its final runs have a smearing of 0.03 eV, in place of our usual 0.1, unless this note says otherwise. Defects add very much in this crystal, as they do in semimetals. The value is only the slope at vanishing concentration, with the pure, cold crystal's Fermi level. A whole at.% would shift and blur the bands, and may add far less, as it may at room temperature. The small cell's value is 25% higher, so the large one's may not have converged. In r²SCAN, PBEsol, RPBE and LAK the program warns that the defect's disturbance fills the supercell.", "r²SCAN": 34.3, "PBEsol": 30.8, "RPBE": 33.1, "LAK": 39.6}, {"member": "TiSi: F between the sites", "note": "Defects add very much in this crystal, as they do in semimetals. The value is only the slope at vanishing concentration, with the pure, cold crystal's Fermi level. A whole at.% would shift and blur the bands, and may add far less, as it may at room temperature.", "r²SCAN": 37.5, "PBEsol": 39.2, "RPBE": 40.4, "LAK": 38.3}, {"member": "VSi2: F between the sites", "note": "Defects add very much in this crystal, as they do in semimetals. The value is only the slope at vanishing concentration, with the pure, cold crystal's Fermi level. A whole at.% would shift and blur the bands, and may add far less, as it may at room temperature.", "r²SCAN": 50.6, "PBEsol": 47.5, "RPBE": 48.3, "LAK": 51.7}, {"member": "WSi2: F between the sites", "note": "Defects add very much in this crystal, as they do in semimetals. The value is only the slope at vanishing concentration, with the pure, cold crystal's Fermi level. A whole at.% would shift and blur the bands, and may add far less, as it may at room temperature. The small cell's value is 21% higher, so the large one's may not have converged. In r²SCAN, PBEsol, RPBE and LAK the program warns that the defect's disturbance fills the supercell.", "r²SCAN": 17.3, "PBEsol": 16.3, "RPBE": 16.9, "LAK": 17.6}], "agreement": {"margin": 0.1, "PBEsol against r²SCAN": {"on_each_member's_sign": {"agree": 6, "disagree": 0}, "on_each_pair's_order": {"agree": 15, "disagree": 0}, "mean_difference": 25.1, "mean_absolute_difference_as_percent_of_the_mean_size": 10.7, "mean_absolute_difference_in_changes_between_members_as_percent_of_their_mean_size": 11.5}, "RPBE against r²SCAN": {"on_each_member's_sign": {"agree": 6, "disagree": 0}, "on_each_pair's_order": {"agree": 15, "disagree": 0}, "mean_difference": -92.8, "mean_absolute_difference_as_percent_of_the_mean_size": 34.7, "mean_absolute_difference_in_changes_between_members_as_percent_of_their_mean_size": 38.6}, "LAK against r²SCAN": {"on_each_member's_sign": {"agree": 5, "disagree": 0}, "on_each_pair's_order": {"agree": 9, "disagree": 1}, "mean_difference": 2.54, "mean_absolute_difference_as_percent_of_the_mean_size": 7.5, "mean_absolute_difference_in_changes_between_members_as_percent_of_their_mean_size": 19.3}}}]}